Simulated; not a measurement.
{"formula": "AgPS3", "space_group": "P4_2/mnm", "property": "band gap", "method": {"name": "HSE06, without phonons or spin–orbit coupling, but for the values that name the coupling", "program": "dft", "known_error": "In our tests on 80 compounds of Cu or Ag, HSE06 missed the measured gap by 0.35 eV on average, and was usually too narrow."}, "notes": ["HSE06's band edges were sought on its k-mesh, at points where the ground state's bands lie at or near their edges, and where its own levels pointed to a narrower gap. So a place that symmetry doesn't fix is usually taken from those bands, and is only rough.", "Coordinates of k are in the reciprocal axes of the conventional cell."], "caution": "The crystal's structure or ground state is in some doubt; see the notes after the results.", "structure": {"cell": {"a": 5.345, "c": 16.301}, "sites": [["Ag", "4d", 0, 0.5, 0.25], ["P", "4e", 0, 0, 0.0878], ["S", "4f", 0.2074, 0.2074, 0], ["S", "8j", 0.2678, 0.2678, 0.3526]], "relaxed_in": "r²SCAN+rVV10", "starting_structure": "a guess, made by putting other elements into another crystal's structure, and relaxing or resizing it with learned potentials"}, "values": {"band_gap_eV": 2.51, "gap_type": "indirect", "valence_top_at": "near k = (0.42, 0.42, 0)", "conduction_bottom_at": "Γ", "least_direct_gap_eV": 2.71, "least_direct_gap_at": "A", "band_gap_with_spin_orbit_eV": 2.51}, "ground_state": {"method": "r²SCAN+rVV10", "program": "dft", "energy_above_hull_meV_per_atom": 21, "band_gap_eV": 1.69, "magnetic_order": "none"}, "notes_on_the_results": {"notes": ["Spin–orbit coupling doesn't change the gap in r²SCAN on this structure, and so is taken not to change HSE06's.", "The remaining notes are on the crystal's structure and ground state.", "The crystal lies 21 meV per atom above another structure of this formula, a measured one (COD 2105351) in space group C2/m."]}, "run_times": {"this_property": ["HSE06 single point with band energies (20 atoms, 18 k-points, bands at 6 k-points): 26 s on 16 vCPUs (AMD EPYC).", "r²SCAN single point, 2 runs (20 atoms): 7 s (18 k-points) and 17 s (100 k-points) on 4 vCPUs (AMD EPYC).", "r²SCAN single point with band energies (20 atoms, 18 k-points, bands at 25 k-points): 9 s on 16 vCPUs (AMD EPYC).", "r²SCAN single point with band energies (20 atoms, 18 k-points, bands at 14 k-points): 17 s on 4 vCPUs (AMD EPYC).", "r²SCAN+SOC single point with band energies (20 atoms, 18 k-points, with a search for the band edges over many further k-points): 20 s on 16 vCPUs (AMD EPYC).", "Together these used 17 vCPU-minutes.", "Of these, the runs added for a study of the band edges with spin–orbit coupling (methods run: r²SCAN, r²SCAN+SOC) used 10 vCPU-minutes.", "A calculation may also rest on runs that weren't added for it."]}}